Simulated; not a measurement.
{"formula": "Cr4InAlC2", "space_group": "P-6m2", "property": "orbital make-up of the electronic states", "method": {"name": "r²SCAN, with Löwdin's projections of the states", "program": "our DFT code", "known_error": "In our tests on 61 crystals, our DFT code and VASP agreed within 0.05 eV on a centre and 1 point on a share nine times in ten, but another choice of orbitals often changes a share by 10 to 60% of itself, and typically moves a centre by 0.1 eV, or by 0.3 for an early metal's d and 0.7 for a metal's p."}, "notes": ["Our DFT code projects the states on free atoms' orbitals, made orthogonal by Löwdin's method, and our own script averages over energy, so counts and shares are approximate.", "A shell's centre is the mean energy of the middle 80% of its filled states, over all its element's atoms, and its marks are the means around their 10% and 90% points. Its count includes its share of the bonds, so a formally empty shell has one too.", "Energies are from the Fermi level, and states are counted down to −17 eV. A shell may have gaps between its marks, so its centre is a mean and needn't be a level. Weight in a distant band can pull a mark far out, and the centre too.", "Densities of states are of both spins, and are converged to about 5%, except beside narrow peaks and in dips. Those at the Fermi level are averaged over about 0.1 eV, so beside a steep edge they take in its tail.", "The rest of the states lies in shells that aren't named, such as most elements' outer s, or in no orbital, as between the atoms. Most metals' empty p shells aren't projected on, so their neighbours' counts and shares take in part of that weight.", "These states are calculated without spin–orbit coupling, which would split In 5p.", "The remaining notes are on the crystal's structure and ground state.", "r²SCAN puts the magnetic metals Cr, Fe and Co too low in energy beside many of their compounds, so one that has been made can seem unstable, most of all where that element is among its competing phases.", "r²SCAN can give a metal moments that are too large, or that the real one lacks, and can choose the wrong order."], "values": {"filled_shells": {"Cr 3d": {"electrons_per_atom": 5.0, "centre_eV": -2.6, "lower_mark_eV": -6.1, "upper_mark_eV": -0.7}, "In 5s": {"electrons_per_atom": 1.1, "centre_eV": -6.14, "lower_mark_eV": -9.6, "upper_mark_eV": -2.2}, "In 5p": {"electrons_per_atom": 2.3, "centre_eV": -3.79, "lower_mark_eV": null, "upper_mark_eV": -1.1}, "Al 3p": {"electrons_per_atom": 2.2, "centre_eV": -3.37, "lower_mark_eV": -7.2, "upper_mark_eV": -1.1}, "C 2p": {"electrons_per_atom": 3.3, "centre_eV": -4.64, "lower_mark_eV": -6.3, "upper_mark_eV": -2.3}}, "states_at_the_fermi_level_per_eV_per_atom": 0.41, "mean_states_per_eV_per_atom_in_ranges_from_the_fermi_level": {"−1.5 to 0 eV": 0.6, "−0.3 to 0 eV": 0.31, "0 to 0.3 eV": 0.54, "0 to 1.5 eV": 0.55}, "shares_at_the_fermi_level_percent": {"Cr 3d": 75, "In 5p": 10, "C 2p": 6, "Al 3p": 4, "In 5s": 1, "the rest": 4}, "states_at_the_fermi_level_per_eV_per_atom_of_its_element": {"Cr 3d": 0.61, "In 5s": 0.025, "In 5p": 0.33, "Al 3p": 0.13, "C 2p": 0.096}}, "structure": {"cell": {"a": 3.004, "c": 12.96}, "sites": [["Cr", "2g", 0, 0, 0.3365], ["Cr", "2h", "1/3", "2/3", 0.1793], ["In", "1a", 0, 0, 0], ["Al", "1d", "1/3", "2/3", 0.5], ["C", "2i", "2/3", "1/3", 0.2571]], "relaxed_in": "r²SCAN", "starting_structure": "a calculated one from the Open Quantum Materials Database"}, "ground_state": {"method": "r²SCAN", "program": "our DFT code", "energy_above_hull_meV_per_atom": 30, "magnetic_order": "ferrimagnetic"}, "notes_on_the_results": {"notes": ["Part of In 5p lies far down, among the s bands, which pull its lower mark down to −8.4 eV, so that isn't given as a value.", "Within 1.5 eV of the Fermi level the density of states, per eV and atom and averaged over about 0.1 eV, is highest (1.09) at +0.55 eV. It stays above half of that from +0.18 to +0.78 eV. Within 1.5 eV of the Fermi level it is lowest (0.16) at +1.30 eV."]}, "run_times": {"this_property": ["Our DFT code, r²SCAN single point with density of states (8 atoms, 588 k-points, 3,125-point k-mesh for the density of states, spin-polarised): 35 s on 16 vCPUs (AMD EPYC)."]}}